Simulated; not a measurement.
{"formula": "Ag3(PO4)2", "space_group": "P-1", "property": "band gap", "method": {"name": "HSE06, without phonons or spin–orbit coupling", "program": "dft", "known_error": "We have no test on such magnets, and in our tests on 44 magnetic insulators of 3d metals HSE06 missed the measured gap by 0.7 eV on average."}, "notes": ["Whether the gap is direct is judged in the zone of the magnetic cell, which is twice as large as the crystal's primitive cell and folds its bands.", "The remaining notes are on the crystal's structure and ground state.", "Without a U, r²SCAN can turn an insulating oxide or halide with moments into a metal.", "r²SCAN can give a metal moments that are too large, or that the real one lacks, and can choose the wrong order."], "caution": "The crystal's structure or ground state is in some doubt; see the notes after the results.", "structure": {"cell": {"a": 4.988, "b": 5.794, "c": 6.541, "alpha": 75.61, "beta": 85.4, "gamma": 68.77}, "sites": [["Ag", "1a", 0, 0, 0], ["Ag", "2i", 0.2953, 0.2545, 0.3114], ["P", "2i", 0.3688, 0.337, 0.7815], ["O", "2i", 0.1933, 0.6094, 0.677], ["O", "2i", 0.239, 0.2332, -0.003], ["O", "2i", 0.3273, 0.675, 0.1716], ["O", "2i", 0.3719, 0.1512, 0.6449]], "relaxed_in": "r²SCAN", "starting_structure": "a calculated one from the Open Quantum Materials Database"}, "values": {"band_gap_eV": 1.03, "gap_type": "indirect", "least_direct_gap_eV": 1.14, "sizes_of_the_largest_moments_within_atomic_spheres_μB": {"Ag": 0.52}}, "ground_state": {"method": "r²SCAN", "program": "dft", "energy_above_hull_meV_per_atom": 24, "band_gap_eV": 0.0, "magnetic_order": "antiferromagnetic", "kind_of_order_is_decided_in_this_method": false}, "notes_on_the_results": {"notes": ["The structure was relaxed as a metal's, since r²SCAN leaves it no gap.", "The remaining notes are on the crystal's structure and ground state.", "The magnetic order is undecided, since the lowest states are too close to rank with confidence."]}, "run_times": {"this_property": ["HSE06 single point with band energies, 2 runs (26 atoms, 50 k-points, spin-polarised): 66 s (bands at 7 k-points) and 70 s (bands at 8 k-points) on 32 vCPUs (AMD EPYC)."]}}